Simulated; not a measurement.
{"formula": "TcF6", "space_group": "Pnma", "property": "effective masses", "method": {"name": "r²SCAN+rVV10 without spin–orbit coupling or phonons, as the bare bands' conductivity masses, averaged over each edge's carriers at 300 K", "program": "The DFT code and BoltzTraP2 26.3.1"}, "notes": ["A carrier's mass is the harmonic mean over directions.", "The distance to the next band is the least at one k-point, among the states within 0.1 eV of the edge.", "A density-of-states mass is that of one band with both spins which would hold as many carriers.", "The moments are held in their order, which a real crystal may have lost at 300 K. Another order, even of nearly the same energy, can halve or double a heavy mass.", "Coordinates of k are in the reciprocal axes of the conventional cell.", "The remaining notes are on the crystal's structure and ground state.", "Without a U, the gap in r²SCAN+rVV10 of a compound with moments on an open d shell can be several times too narrow.", "r²SCAN+rVV10 can choose the wrong magnetic order, or give one to a crystal that really has none."], "caution": "Some of these results are doubtful; see the notes after them.", "values": {"electron_mass_mₑ": 9.3, "electron_masses_by_direction_mₑ": {"along b": 7.9, "along a": 10, "along c": 10}, "electron_density_of_states_mass_mₑ": 6.8, "effective_density_of_conduction_states_at_300_K_per_cm3": 4.4e+20, "conduction_bottom_at": "zone-boundary point k = (0, 0.5, 0.5)", "distance_to_the_next_conduction_band_of_its_spin_eV": 0.0, "distance_to_the_conduction_bottom_of_the_other_spin_eV": 0.44, "hole_mass_mₑ": 9.5, "hole_masses_by_direction_mₑ": {"along c": 5.5, "along a": 9.6, "along b": 34}, "hole_density_of_states_mass_mₑ": 8.0, "effective_density_of_valence_states_at_300_K_per_cm3": 5.7e+20, "valence_top_at": "near k = (0, 0, 0.41)", "distance_to_the_next_valence_band_of_its_spin_eV": 0.0, "distance_to_the_valence_top_of_the_other_spin_eV": 2.73}, "structure": {"cell": {"a": 9.094, "b": 8.395, "c": 4.807}, "sites": [["Tc", "4c", 0.1273, 0.25, 0.0829], ["F", "4c", 0.007, 0.25, 0.7759], ["F", "4c", 0.2478, 0.25, 0.3902], ["F", "8d", 0.015, 0.0945, 0.2391], ["F", "8d", 0.2399, 0.0945, 0.9286]], "relaxed_in": "r²SCAN+rVV10", "starting_structure": "a calculated one from the Materials Cloud three-dimensional crystals database, as copied in the data set Massive Atomic Diversity"}, "ground_state": {"method": "r²SCAN+rVV10", "program": "dft", "energy_above_hull_meV_per_atom": 0, "magnetic_order": "ferromagnetic", "kind_of_order_is_decided_in_this_method": false}, "notes_on_the_results": {"notes": ["Two bands of one spin meet at the conduction bottom, to within 5 meV.", "The gap of these bands, 0.19 eV, is well under HSE06's, 1.78, so their edges may be other states than the real ones, or have other shapes.", "The remaining notes are on the crystal's structure and ground state.", "The magnetic order is undecided, since the lowest states are too close to rank with confidence.", "The gap depends on the order: in r²SCAN+rVV10 and on the same k-points, another state, with opposed spins and no net moment, has a gap that is 0.05 eV wider."], "on_the_method": {"known_error": "We have no test on magnets or on crystals of molecules or on bands as narrow as its electrons' and holes', whose masses depend strongly on the functional, and whose real carriers often hop as small polarons."}}, "run_times": {"this_property": ["r²SCAN+rVV10 single point with band energies, 6 runs (28 atoms, 120 k-points, spin-polarised): from 16 s (bands at 39 k-points) to 2.8 min (bands at 320 k-points) on 16 vCPUs, summing to 5.9 min.", "BoltzTraP2, band interpolation and Boltzmann transport (28 atoms, 16 bands, 187 irreducible k-points): 7 s on 4 vCPUs (AMD EPYC).", "Together these used 94 vCPU-minutes."]}}